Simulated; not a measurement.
{"guest": "Sb", "face": "RuAl(110)", "about": "Sb in place of Ru, from the face inwards. That bears on whether it gathers at the face of a growing film of RuAl, or is buried in it. The face was cut from the crystal with a = 2.99 Å, with Al and Ru outermost. In r²SCAN+rVV10 a thinner clean slab has a lower magnetic state, which isn't used.", "method": "Plane-wave PAW DFT in VASP 6.6.1, with its usual datasets at 450 eV. rev-vdW-DF2 made the structures, from the proposals of the learned potential PET-MAD. RPBE, BEEF-vdW and r²SCAN+rVV10 are single points on those, with all lengths scaled to each one's own lattice. The face is an ideal one, in a small cell with no other defect, and energies are electronic unless they say otherwise. The slab is Al36Ru36, 10.6 Å thick with its lowest 24 atoms held, in a cell of 0.76 nm² by 24.1 Å. Its k-mesh is 3×3 for structures and 4×4 shifted for energies, which are extrapolated from a Gaussian smearing of 0.2 eV, and have a dipole correction. The slab's runs have no spin, and each state was tested for a magnet from one start in rev-vdW-DF2. Against rev-vdW-DF2's, lengths are +1.0% in RPBE, +0.6% in BEEF-vdW, -0.4% in r²SCAN+rVV10. The guest is counted from SbH3 less 3/2 H2, in the gas, and the atom that it replaces from solid Ru, which needn't be in equilibrium with this compound.", "search": "One Ru atom was replaced in each of 3 of its planes. At each site, PET-MAD relaxed 32 starts up to 1.5 Å off the site, and DFT the lowest one or two that stayed within 2.4 Å of it and left the other atoms on theirs. Any structure in which whole planes of the film had slid was set aside, even if lower, since these values are for the unfaulted film. The guest may be lower between the atoms, on top of the face, or where a neighbour has filled the site, none of which is sought here, and nor is any barrier.", "known_errors": ["Our check against measurements, mostly quoted ones, had only lone atoms in pure metals, with no halogen and only two on a lattice site. It added the interstitials' zero-point energies. For the deepest H's energy against the enthalpy of solution in the bulk, in 14 cases (H), rev-vdW-DF2 was off by a mean 0.11 eV (24% of their mean size), and by 21% in the changes between them, which met our mark. The first figure is 42% in RPBE, 52% in BEEF-vdW and 23% in r²SCAN+rVV10. For the face's state against the deepest, beside the enthalpy of segregation, in 15 cases (C, S, Si and H), rev-vdW-DF2 was off by a mean 0.29 eV (23% of their mean size), and by 56% in the changes between them, which missed our mark. The first figure is 25% in RPBE, 25% in BEEF-vdW and 30% in r²SCAN+rVV10. Those on a lattice site were off by 0.70 eV (50%) and 0.75 eV (79%), against measurements that we had marked beforehand as weak.", "In random samples, the differences between a case's states and tops moved by a mean 0.01 eV (1% of their mean size) and at most 0.10 eV, in 174 cases, with two more k-points each way in rev-vdW-DF2. Lone atoms' formation energies then moved by a mean 0.01 eV (1% of their mean size) and at most 0.14 eV, in 171 cases. The Bader charges' grid wasn't tested.", "Our DFT code, a second code with its own datasets, differed on the energies between states and tops by a mean 0.02 eV (1% of their mean size) and at most 0.14 eV, in 122 cases, and in r²SCAN+rVV10 by a mean 0.02 eV (1% of their mean size) and at most 0.15 eV, in 122 cases. It didn't repeat the formation energies.", "On lattice sites, a larger slab moved those differences in rev-vdW-DF2 by a mean 0.11 eV (13% of their mean size) and at most 0.53 eV, in 18 cases, and the formation energies by a mean 0.09 eV (5% of their mean size) and at most 0.59 eV, in 20 cases.", "Between the atoms, a larger slab moved those differences in rev-vdW-DF2 by a mean 0.08 eV (4% of their mean size) and at most 0.37 eV, in 9 cases, and the formation energies by a mean 0.05 eV (4% of their mean size) and at most 0.20 eV, in 9 cases.", "With three times the starts, on the same potential, 1 of 119 states and 1 of 15 tops were new or over 0.05 eV lower."], "sites": [{"site_under_the_outermost_atoms_Å": 0.0, "the_guest_lies": "in the site", "formation_energy_eV": {"rev-vdW-DF2": -2.37, "RPBE": -1.76, "BEEF-vdW": -2.05, "r²SCAN+rVV10": -2.37, "range": "0.61 eV, 29% of their mean size", "signs": "agree"}, "energy_over_that_at_4.2_Å_eV": {"rev-vdW-DF2": -2.65, "RPBE": -2.51, "BEEF-vdW": -2.48, "r²SCAN+rVV10": -2.65, "range": "0.17 eV, 7% of their mean size", "signs": "agree"}, "in_rev-vdW-DF2": {"move_off_the_site_Å": 0.62, "height_over_the_clean_face's_outermost_atoms_Å": 0.6, "nearest_neighbours_Å": {"Al": [2.81, 2.81, 2.86, 2.86, 3.17, 3.17], "Ru": [2.91, 2.91, 3.37, 3.37]}, "bader_charge_e": -0.56, "largest_move_of_a_film_atom_Å": 0.21, "it_and_its_neighbours_Å": "Sb 0.00 0.00 0.60; Al -1.55 -2.26 -0.04; Al 1.55 2.26 -0.04; Al 2.70 -0.72 0.00; Al -2.70 0.72 0.00; Ru 0.98 -2.68 0.02; Ru -0.98 2.68 0.02; Al 0.52 -1.45 -2.18; Al -0.52 1.45 -2.18; Ru 1.96 0.69 -2.05; Ru -1.96 -0.69 -2.05"}}, {"site_under_the_outermost_atoms_Å": 2.1, "the_guest_lies": "in the site", "formation_energy_eV": {"rev-vdW-DF2": -0.42, "RPBE": 0.19, "BEEF-vdW": -0.12, "r²SCAN+rVV10": -0.26, "range": "0.61 eV, 246% of their mean size", "signs": "differ"}, "energy_over_that_at_4.2_Å_eV": {"rev-vdW-DF2": -0.7, "RPBE": -0.56, "BEEF-vdW": -0.56, "r²SCAN+rVV10": -0.54, "range": "0.16 eV, 27% of their mean size", "signs": "agree"}, "in_rev-vdW-DF2": {"move_off_the_site_Å": 0.15, "height_over_the_clean_face's_outermost_atoms_Å": -1.96, "nearest_neighbours_Å": {"Ru": [2.67, 2.67, 2.9, 2.9, 3.02, 3.02], "Al": [2.75, 2.75, 2.8, 2.8, 2.86, 2.87, 2.95, 2.95]}, "bader_charge_e": -0.33, "largest_move_of_a_film_atom_Å": 0.49, "it_and_its_neighbours_Å": "Sb 0.00 0.00 -1.96; Ru -1.80 -0.62 -0.09; Ru 1.80 0.62 -0.09; Al -1.55 -2.27 -2.09; Al 1.55 2.27 -2.09; Al 2.68 -0.79 -2.09; Al -2.68 0.79 -2.09; Al 0.53 -1.50 -4.35; Al -0.53 1.50 -4.35; Ru 0.97 -2.73 -2.08; Ru -0.97 2.73 -2.08; Al -0.56 1.66 0.41; Al 0.56 -1.66 0.42; Ru -1.95 -0.69 -4.17; Ru 1.95 0.69 -4.17"}}, {"site_under_the_outermost_atoms_Å": 4.2, "the_guest_lies": "in the site", "formation_energy_eV": {"rev-vdW-DF2": 0.28, "RPBE": 0.75, "BEEF-vdW": 0.43, "r²SCAN+rVV10": 0.28, "range": "0.47 eV, 108% of their mean size", "signs": "agree"}, "in_rev-vdW-DF2": {"move_off_the_site_Å": 0.12, "height_over_the_clean_face's_outermost_atoms_Å": -4.11, "nearest_neighbours_Å": {"Al": [2.76, 2.76, 2.8, 2.8, 2.8, 2.8, 2.83, 2.83], "Ru": [2.81, 2.81, 2.93, 2.93, 2.99, 2.99]}, "bader_charge_e": -0.6, "largest_move_of_a_film_atom_Å": 0.31, "it_and_its_neighbours_Å": "Sb 0.00 0.00 -4.11; Al -1.55 -2.28 -4.19; Al 1.55 2.28 -4.19; Al -0.55 1.56 -1.85; Al 0.55 -1.56 -1.85; Al 2.69 -0.78 -4.20; Al -2.69 0.78 -4.20; Ru 1.90 0.67 -2.15; Ru -1.90 -0.67 -2.15; Al 0.53 -1.50 -6.45; Al -0.53 1.50 -6.45; Ru 0.98 -2.76 -4.17; Ru -0.98 2.76 -4.17; Ru -1.95 -0.69 -6.27; Ru 1.95 0.69 -6.27"}}], "run_times": ["rev-vdW-DF2 single points on a crystal at several volumes in VASP, 2 runs (2 atoms): 370 to 379 s each on 16 vCPUs (AMD EPYC).", "RPBE single points on a crystal at several volumes in VASP, 2 runs (2 atoms): 29 to 45 s each on 16 vCPUs (AMD EPYC).", "BEEF-vdW single points on a crystal at several volumes in VASP, 2 runs (2 atoms): 378 to 384 s each on 16 vCPUs (AMD EPYC).", "r²SCAN+rVV10 single points on a crystal at several volumes in VASP, 2 runs (2 atoms): 96 to 132 s each on 16 vCPUs (AMD EPYC).", "a search with the learned potential PET-MAD, 4 runs (72 atoms): 39 to 60 s each on 16 vCPUs (AMD EPYC).", "rev-vdW-DF2 relaxation of a slab in VASP, with the learned potential PET-MAD choosing the steps, 5 runs (72 atoms): 670 to 1,044 s each on 16 vCPUs (AMD EPYC, Intel Xeon).", "rev-vdW-DF2 single point on a slab in VASP, with Bader's charges by critic2, 4 runs (72 atoms): 618 to 867 s each on 16 vCPUs (AMD EPYC, Intel Xeon).", "RPBE, BEEF-vdW and r²SCAN+rVV10 single points on a slab in VASP, 4 runs (72 atoms): 2,503 to 3,203 s each on 16 vCPUs (AMD EPYC, Intel Xeon).", "rev-vdW-DF2 test for spin in VASP, 4 runs (72 atoms): 1,275 to 2,985 s each on 16 vCPUs (AMD EPYC, Intel Xeon).", "rev-vdW-DF2 relaxation of a molecule, and its single points in four functionals, in VASP, 2 runs (2 to 4 atoms): 132 to 213 s each on 16 vCPUs (AMD EPYC)."]}